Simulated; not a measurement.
{"formula": "LiAcPt2In", "space_group": "I-4m2", "property": "Bader charges", "method": {"name": "r²SCAN, with Bader's analysis of the density", "program": "our DFT code", "known_error": "In our tests on over 100 crystals, our DFT code's and VASP's mean charges of an element differed by 0.01 e in the median, and by about 0.3 e at most, in perchlorates, where our DFT code's match a calculation with all the electrons."}, "notes": ["A Bader charge is not an oxidation state: in a salt it's usually smaller, and in an alloy it also counts how the atoms share the space.", "Our own script averages the atoms' charges, and gives any maximum of the density on a bond between two like atoms of a non-metal or metalloid to those atoms.", "Electrons between the atoms, as in an electride, count as an atom's unless the density has a maximum there.", "The values leave out spin–orbit coupling."], "values": {"mean_charges_e": {"Li": 0.86, "Ac": 1.78, "Pt": -1.47, "In": 0.31}, "mean_basin_volumes_Å3": {"Li": 3.5, "Ac": 24.2, "Pt": 29.1, "In": 22.7}}, "structure": {"cell": {"a": 4.136, "c": 12.697}, "sites": [["Li", "2a", 0, 0, 0], ["Ac", "2c", 0, 0.5, 0.25], ["Pt", "4f", 0, 0.5, 0.6418], ["In", "2b", 0, 0, 0.5]], "relaxed_in": "r²SCAN", "starting_structure": "a calculated one from the Alexandria database"}, "ground_state": {"method": "r²SCAN", "program": "our DFT code", "energy_above_hull_meV_per_atom": 0, "magnetic_order": "none"}, "run_times": {"this_property": ["Our DFT code, r²SCAN single point with Bader charges (5 atoms, 800 k-points): 36 s on 4 vCPUs (Intel Xeon)."]}}